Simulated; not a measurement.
{"formula": "Ca2PtGa12", "space_group": "P4/mmm", "property": "optical response and colour of a metal", "method": {"name": "r²SCAN", "program": "dft", "known_error": "In our tests on 21 metals, its reflectance near 633 nm missed the measured one by 4 percentage points in the median, but by 19 to 28 in copper, TiN and AuAl₂, and in an earlier test by 38 in VN."}, "notes": ["The spectrum is that of independent particles, without local fields or spin–orbit coupling. The free electrons' damping isn't calculated, but taken as 0.1 eV. The transitions between bands are smeared by 0.1 eV, and their lifetimes, which would smooth peaks and dips, are left out.", "A reflectance is a flat surface's at normal incidence, and the colour is that of its mirror reflection in daylight. They and ε are means over polarisations. The film is free-standing and has that mean ε, and the sunlight is AM1.5G. The sphere is far smaller than the wavelength, and a value for a range is a mean over photon energy. The dip is the lowest clear local minimum from 390 to 750 nm, and its place is only rough.", "The lowest plasmon is taken as the first energy at which ε₁ rises through zero with an ε₂ under 2, or under 5 if that zero is sharp. The strongest peak of energy loss can lie far higher. Over 8 eV ε₁ often grazes zero, so the plasmon can be many eV wide, and another zero could have counted. Its energy hasn't been tested against measurement."], "values": {"unscreened_plasma_energy_of_free_electrons_eV": 5.01, "least_unscreened_plasma_energy_over_polarisations_eV": 2.32, "polarisation_of_plasmon_and_onset": "across c", "lowest_plasmon_eV": 14.01, "interband_onset_eV": null, "reflectance_percent": {"450 nm": 61, "550 nm": 60, "633 nm": 58, "650 nm": 57}, "permittivity_at_633_nm": {"ε1": 1.6, "ε2": 28}, "dip_in_reflectance": {"wavelength_nm": 690, "reflectance_percent": 56}, "interband_ε2": {"0.5 eV": 36, "0.75 eV": 38, "1 eV": 41, "1.25 eV": 29, "1.5 eV": 28, "2 eV": 28, "3 eV": 19, "5 eV": 6.4}, "colour_CIELAB": {"L*": 82, "a*": -2, "b*": -1, "C*": 2}, "sunlight_absorbed_by_an_opaque_piece_percent": 37, "daylight_through_a_10_nm_film_percent": 16, "width_of_hyperbolic_range_eV": 0.0, "absorption_of_a_small_sphere_in_water_um2_per_um3": {"400 to 700 nm": 11, "700 to 1350 nm": 4.5}, "mean_interband_ε2_from_800_to_2500_nm": 35}, "structure": {"cell": {"a": 4.257, "c": 15.958}, "sites": [["Ca", "2g", 0, 0, 0.2496], ["Pt", "1a", 0, 0, 0], ["Ga", "2h", 0.5, 0.5, 0.183], ["Ga", "2h", 0.5, 0.5, 0.3357], ["Ga", "4i", 0, 0.5, 0.0897], ["Ga", "4i", 0, 0.5, 0.4229]], "relaxed_in": "r²SCAN", "starting_structure": "a calculated one from the Alexandria database"}, "ground_state": {"method": "r²SCAN", "program": "dft", "energy_above_hull_meV_per_atom": 4, "magnetic_order": "none"}, "notes_on_the_results": {"notes": ["The free electrons' plasma energy is 5.01 eV (5.9 across c and 2.3 along c). The plasmon is given for light polarised across c, where the crystal conducts best. That polarisation's ε₁ first rises through zero at 1.78 eV, but with an ε₂ of 23 that is too damped to count as a plasmon. The lowest zero that is sharp, or has little loss, is the plasmon at 14.01 eV.", "Up to 8 eV, the mean ε₂ of the transitions between bands has a local peak of 45 at 0.9 eV. For light polarised across c, the ε₂ of the transitions between bands is already over 1 at 0.3 eV, the lowest energy that is looked at, so no onset is given. A clear window, in which it stays under 1 just above the plasmon, is looked for only where the plasmon lies under 5 eV.", "The absorption of a small sphere of it in water has no strong, clear peak between 0.5 and 5 eV, but rises to 76 μm² per μm³ by 5 eV. The sphere's plasmon needs ε₁ near −3.5 and a small ε₂.", "From 0.36 eV to 1.78 eV, ε₁ is negative for one polarisation and positive for another, and that is the widest of several such stretches. But to count as hyperbolic it has to be larger in size than ε₂ in both, and no such range is 0.05 eV wide. Within that stretch it comes nearest at 0.68 eV, where ε is −41 + 39i across c and 34 + 41i along c.", "The remaining notes are on the crystal's structure and ground state.", "The crystal's relaxation began in space group P4/nbm with 30 atoms in the primitive cell, and ended within 0.03 Å of the higher symmetry of space group P4/mmm."]}, "run_times": {"this_property": ["r²SCAN single point with independent-particle optics (15 atoms, 196 k-points, 98-point k-mesh for the optics, 198 bands, k·p interpolation between the k-points): 2.1 min on 4 vCPUs (Intel Xeon)."]}}